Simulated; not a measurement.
{"formula": "Y4Ir3Ag", "space_group": "R-3m", "property": "relaxed structure and formation energy", "method": {"name": "r²SCAN", "program": "our DFT code", "known_error": "On alloys and other crystals with few anions or none in our tests, it missed measured formation enthalpies by 0.05 eV per atom and volumes by 1.5% on average. Its competing phases and elements may have used one too. Put on one zero, their energies agreed within 0.13 meV per atom in nine of ten, but about one magnetic run in fifty ended in another state."}, "notes": ["A learned potential took the relaxation's first steps, and DFT finished it. No distortion of lower symmetry was looked for, except any that an order of spins or orbitals brings, so the crystal may be unstable against one.", "The values with spin–orbit coupling rest on a further run, with no atom moved. All the others leave it out. In our tests on six compounds, our DFT code and VASP differed by 0.01 eV per atom on average in the coupling's effect on the formation energy.", "The hull is built from a list of measured and predicted phases of these elements, in the same method. Most of those were relaxed by a learned potential and then loosely by DFT, which in a few left the potential's cell as it was.", "In our tests the cohesive energies of 22 transition metals missed by 0.4 eV per atom on average, and a compound carries its elements' errors in proportion.", "The states at the Fermi level are averaged over about 0.1 eV.", "A label such as Y1 counts that element's sites, in the structure's order.", "The formation energy is relative to hcp Y (ferromagnetic in r²SCAN, unlike the real metal; the moments lower it by about 40 meV per atom), fcc Ir and fcc Ag.", "Our list of phases has no other structure of this formula, so none was compared."], "structure": {"cell": {"a": 4.883, "c": 24.024}, "sites": [["Y", "6c", 0, 0, 0.1217], ["Y", "6c", 0, 0, 0.3724], ["Ir", "3a", 0, 0, 0], ["Ir", "6c", 0, 0, 0.249], ["Ag", "3b", 0, 0, 0.5]], "relaxed_in": "r²SCAN", "before_relaxation": {"source": "a guess, made by putting other elements into another crystal's structure, and relaxing or resizing it with learned potentials", "space_group": "R-3m", "cell": {"a": 4.884, "c": 24.014}, "sites": [["Y", "6c", 0, 0, 0.1216], ["Y", "6c", 0, 0, 0.372], ["Ir", "3a", 0, 0, 0], ["Ir", "6c", 0, 0, 0.2489], ["Ag", "3b", 0, 0, 0.5]]}}, "values": {"formation_energy_eV_per_atom": -0.769, "energy_above_hull_meV_per_atom": 0, "cohesive_energy_eV_per_atom": 5.86, "band_gap_eV": 0.0, "states_at_fermi_level_per_eV_per_atom": 0.47, "unenhanced_sommerfeld_coefficient_mJ_per_K2_per_mol_of_atoms": 1.11, "density_g_per_cm3": 10.44, "volume_Å3_per_atom": 20.67, "magnetic_order": "none", "formation_energy_with_spin_orbit_eV_per_atom": -0.747, "band_gap_with_spin_orbit_eV": 0.0, "states_at_fermi_level_with_spin_orbit_per_eV_per_atom": 0.52, "dimensions_of_bonding": 3, "is_polar": false, "nearest_neighbours_Å": {"Y–Ir": 2.92, "Y–Ag": 3.02}, "neighbours": {"Y1": "5 Ir (1 at 2.92, 3 at 2.96 and 1 at 3.06 Å), 3 Ag at 3.02 Å and 6 Y (3 at 3.45 and 3 at 3.55 Å)", "Y2": "7 Ir (1 at 2.96, 3 at 2.97 and 3 at 3.02 Å), 1 Ag at 3.07 Å and 6 Y (3 at 3.39 and 3 at 3.45 Å)", "Ir1": "8 Y (2 at 2.92 and 6 at 2.97 Å) and 6 Ir at 3.47 Å", "Ir2": "8 Y (4 at 2.96, 3 at 3.02 and 1 at 3.06 Å), 3 Ag at 3.44 Å and 3 Ir at 3.47 Å", "Ag": "8 Y (6 at 3.02 and 2 at 3.07 Å) and 6 Ir at 3.44 Å"}, "lowest_mixture_of_other_formulas": [{"formula": "Y4Ir3", "space_group": "R-3m", "share_of_atoms": 0.779, "formation_energy_eV_per_atom": -0.859, "structure_is_from": "Alexandria"}, {"formula": "Y14Ag51", "space_group": "P-6", "share_of_atoms": 0.159, "formation_energy_eV_per_atom": -0.239, "structure_is_from": "the Materials Project"}, {"formula": "YIr2", "space_group": "Fd-3m", "share_of_atoms": 0.062, "formation_energy_eV_per_atom": -0.872, "structure_is_from": "the Materials Project"}], "energy_above_that_mixture_meV_per_atom": -7}, "notes_on_the_results": {"notes": ["The relaxed crystal is itself among the listed phases, one built by analogy with a form of Dy₄Ir₃Ag.", "No lower state came from starting with parallel or opposed spins."]}, "run_times": {"relaxation_and_ground_state": ["The learned potential PET-MAD, first guess at the structure, which DFT may not use (8 atoms): 13 s on 4 vCPUs (AMD EPYC).", "Our DFT code, r²SCAN single point, 10 runs: from 8 s (8 atoms, 196 k-points, light settings) to 26 s (16 atoms, 98 k-points, spin-polarised, light settings) on 4 vCPUs (AMD EPYC), summing to 2.5 min.", "Our DFT code, r²SCAN single point, 2 runs (16 atoms, 128 k-points, spin-polarised, light settings): 17 to 18 s each on 16 vCPUs (AMD EPYC).", "Our DFT code, r²SCAN relaxation (8 atoms, 256 k-points, 4 steps): 9 s on 16 vCPUs (AMD EPYC).", "Our DFT code, r²SCAN single point with band energies (8 atoms, 256 k-points, bands at 154 k-points): 10 s on 16 vCPUs (AMD EPYC).", "Our DFT code, r²SCAN single point with density of states (8 atoms, 108 k-points, 864-point k-mesh for the density of states): 12 s on 4 vCPUs (AMD EPYC).", "Our DFT code, r²SCAN+SOC single point with density of states (8 atoms, 108 k-points, 864-point k-mesh for the density of states): 27 s on 16 vCPUs (Intel Xeon).", "Together these used 33 vCPU-minutes."]}}